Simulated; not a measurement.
{"formula": "Ca3MgO4", "space_group": "Pmmm", "property": "surface energy and band edges", "of": {"face": "(0 0 1)", "termination": "half a plane of CaO, with Ca at 1.70 Å beneath it as cut"}, "method": {"name": "r²SCAN on a slab, with HSE06 for the band edges that are marked so", "program": "dft", "known_error": "In our tests on ten faces, ionisation energies were on average 0.4 eV off in HSE06 and 0.8 in r²SCAN, and up to 1.1 and 1.7 too low (MgO), and seven faces' affinities 0.3 and 0.4 eV off on average, and up to 0.9 and 1.2; the surface energy is untested."}, "notes": ["The band edges are the crystal's own, and leave out the face's states in the gap.", "The cut leaves half of one plane on each side, and a face that ends in a whole plane can have very different values.", "The cut breaks 25.9 Ca–O (2.37 to 2.43 Å) bonds per nm², for the two new faces together.", "The slab is bare and stoichiometric. A learned potential (PET-OMat) chose its cut and starting positions, from which r²SCAN relaxed it, with its middle held. A reconstruction may have been missed.", "The remaining notes are on the crystal's structure and ground state.", "The gap in r²SCAN is typically 20 to 30% too narrow, by our tests."], "caution": "Some of these results are doubtful; see the notes after them.", "values": {"surface_energy_J_per_m2": 1.21, "ionisation_energy_eV": 4.32, "electron_affinity_eV": -0.17, "ionisation_energy_hse06_eV": 4.93, "electron_affinity_hse06_eV": -0.7, "gap_at_face_eV": 3.17, "empty_surface_states_below_conduction_bottom_eV": 1.32, "tensile_surface_stress_averaged_over_directions_N_per_m": 1.5, "outer_atoms_move_out_from_slab_middle_A": {"Ca": -0.2, "O": -0.11}}, "structure": {"cell": {"a": 3.284, "b": 4.7, "c": 6.607}, "sites": [["Ca", "1a", 0, 0, 0], ["Ca", "2t", 0.5, 0.5, 0.2577], ["Mg", "1c", 0, 0, 0.5], ["O", "1e", 0, 0.5, 0], ["O", "1g", 0, 0.5, 0.5], ["O", "2s", 0.5, 0, 0.2707]], "relaxed_in": "r²SCAN", "starting_structure": "a calculated one from the Open Quantum Materials Database", "slab": {"atoms": 48, "thickness_A": 19.8, "surface_cell": {"a": 4.7, "b": 6.57, "gamma": 90.0}}}, "ground_state": {"method": "r²SCAN", "program": "dft", "energy_above_hull_meV_per_atom": 85, "magnetic_order": "none"}, "notes_on_the_results": {"notes": ["The lowest of the face's empty states lies only 1.15 eV under the vacuum level, and so may reach well outside the face."]}, "run_times": {"this_property": ["The learned potential PET-OMat, first guess at the structure, which DFT may not use (8 atoms): 12 s on 4 vCPUs (AMD EPYC).", "The learned potential PET-OMat, screening and relaxations of candidate slabs, 3 runs (at most 128 atoms): from 30 s (1 face) to 3.6 min (13 faces) on 16 vCPUs, summing to 4.9 min.", "r²SCAN relaxation in a fixed cell, 6 runs (cell with vacuum): from 9 s (24 atoms, 15 k-points, 3 steps) to 30 s (64 atoms, 8 k-points, 4 steps) on 16 vCPUs (AMD EPYC), summing to 1.7 min.", "r²SCAN single point, 5 runs (cell with vacuum): from 12 s (40 atoms, 15 k-points) to 19 s (64 atoms, 15 k-points) on 16 vCPUs (AMD EPYC), summing to 83 s.", "r²SCAN single point, 8 runs: from 6 s (8 atoms, 168 k-points) to 28 s (32 atoms, 20 k-points, cell with vacuum) on 4 vCPUs (AMD EPYC), summing to 2.1 min.", "r²SCAN single point with band energies, 3 runs (cell with vacuum): from 38 s (48 atoms, 20 k-points, bands at 22 k-points) to 54 s (64 atoms, 15 k-points, bands at 18 k-points) on 16 vCPUs (AMD EPYC), summing to 2.3 min.", "r²SCAN single point with band energies, 2 runs (8 atoms, bands at 1 k-point): 5 s (64 k-points) and 5 s (108 k-points) on 4 vCPUs (AMD EPYC).", "HSE06 single point with band energies (8 atoms, 64 k-points, bands at 1 k-point): 10 s on 16 vCPUs (AMD EPYC).", "HSE06 single point, 3 runs (cell with vacuum): from 20 s (32 atoms, 6 k-points) to 37 s (40 atoms, 6 k-points) on 16 vCPUs (AMD EPYC), summing to 79 s.", "Together these used 3.3 vCPU-hours.", "These runs were for 3 cuts of its faces together."]}}